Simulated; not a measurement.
{"film": "amorphous InGaZnO₄ (cooled at 3 K/ps)", "defect": "none", "method": "Plane-wave PAW DFT in VASP 6.6.1, with the potentials In_d, Ga_d_GW, Zn, O and H, at 450 eV, in a periodic amorphous cell of about 72 metal atoms, made self-consistent at the one k-point (¼, ¼, ¼). Each run begins with a rough one in PBEsol, which in a charged cell gives a BRMIX warning, as it starts from neutral atoms. Every run is a single point at a structure that r²SCAN relaxed in our DFT code, in a cell that a learned potential had quenched. The O K edge is the absorption of X-rays by one O's 1s electron, in the dipole approximation, as the mean of three polarisations. The cell is made self-consistent, without spin, with a whole 1s electron or half of one taken from that O and from the cell, in the meta-GGA r²SCAN or LAK. With that density held, the empty levels are found at four special k-points. A line's energy is its level, plus the cost in total energy of the whole hole in the same functional, plus one constant for each method, which puts crystalline ZnO's highest peak at 537.6 eV, the median of seven published spectra, which span 1.1 eV. Lines are Gaussians, 1 eV wide at half height, and there are no vibrations or excitations of a second electron. Everything is for 528 to 548 eV. The edge is where the cross-section first reaches 0.25 Mb, the mean energy is weighted by it, and a peak is a maximum that stands out by 3% of the highest. An initial-state shift is the depth of r²SCAN's 1s level with no hole, less the mean in the perfect cell. The O were drawn at random. In, Ga and Zn count as bonded to O within 2.65, 2.35 and 2.5 Å, and to H within 2.45, 2.2 and 2.25, and H to O within 1.3.", "film's_making": "The film is modelled by 8 cubic, periodic and stoichiometric cells of 168 atoms, with no surface and no hydrogen of their own. A learned potential cooled each from a melt, at 3 K/ps from 1,900 to 700 K, at no pressure. r²SCAN relaxed the cells to zero pressure, though a cube keeps a shear stress of about 1 GPa, and aged them: it put a vacancy (neutral, and +2) or a proton at each O, or a hydride beside each metal atom, relaxed, undid that and relaxed again, and kept any form that was over 0.04 eV lower with no O–O or metal–metal bond. A wider search can still find lower ones. A sputtered or ALD film isn't made so, and its structure may differ.", "known_errors": "At three sites in r²SCAN with a whole hole, a 3×3×3 mesh in place of the four k-points changed the cross-section by 1% on average, and moved the edge and peaks by at most 0.1 eV, though a faint peak can come or go. No larger cell was tried, and no second code has repeated a spectrum.", "lab_check": "Six measured peaks of crystalline β-Ga₂O₃, In₂O₃ and Mg(OH)₂ were compared with our nearest ones. On the scale that we had fixed beforehand, from the highest peaks of ZnO and MgO, r²SCAN's with a whole hole were 1.0 eV off on average, or 30% of the peaks' spacing, which misses our bar of 15%. That matched different peaks of MgO, so after seeing the spectra we set the scale here on ZnO alone. On it the miss is 0.5 eV (15%) with a whole hole in either functional, which is no fresh test. Half a hole does as well on the oxides, but gives no separate first peak in the hydroxide. The heights weren't checked, and we found no measured spectrum of a film like these or of a defect.", "series": "O K edges: perfect cells of amorphous InGaZnO₄ (cooled at 3 K/ps)", "cell": {"name": "cell 6", "atoms": "In24 Ga24 Zn24 O96", "side_Å": 12.9, "film's_density_g/cm³": 5.88}, "atoms": [{"O": "atom 75", "neighbours_(and_how_many_O_each_metal_has)": "Ga at 1.87 Å (4 O), Ga at 1.88 Å (4 O), In at 2.21 Å (5 O)", "initial-state_shift_in_r²SCAN_eV": 0.06, "cross-section_in_Mb_at_every_0.5_eV_from_528_eV": {"r²SCAN, whole hole": "0.00 0.00 0.00 0.00 0.00 0.01 0.03 0.07 0.16 0.37 0.69 0.89 0.91 0.91 0.87 0.88 0.84 0.68 0.60 0.66 0.85 1.07 1.04 0.77 0.60 0.51 0.49 0.49 0.45 0.40 0.34 0.31 0.30 0.30 0.30 0.31 0.31 0.31 0.33 0.33 0.33"}, "peaks_in_eV_(and_Mb)": {"r²SCAN, whole hole": "533.8 (0.91), 538.7 (1.10)", "r²SCAN, half a hole": "535.7 (1.01), 539.0 (1.25)", "LAK, whole hole": "533.9 (0.91), 535.7 (0.85), 538.7 (1.05)"}, "edge_eV": {"r²SCAN, whole hole": 532.25, "r²SCAN, half a hole": 532.15, "LAK, whole hole": 532.23}, "mean_energy_eV": {"r²SCAN, whole hole": 538.54, "r²SCAN, half a hole": 538.87, "LAK, whole hole": 538.54}}, {"O": "atom 93", "neighbours_(and_how_many_O_each_metal_has)": "Ga at 1.82 Å (4 O), Zn at 1.94 Å (4 O), In at 2.07 Å (5 O)", "initial-state_shift_in_r²SCAN_eV": -0.26, "cross-section_in_Mb_at_every_0.5_eV_from_528_eV": {"r²SCAN, whole hole": "0.00 0.00 0.00 0.00 0.00 0.01 0.02 0.07 0.18 0.34 0.50 0.74 0.95 0.96 0.96 0.99 0.92 0.89 0.84 0.75 0.74 0.78 0.86 0.77 0.59 0.49 0.46 0.42 0.33 0.25 0.23 0.26 0.29 0.32 0.36 0.38 0.38 0.33 0.31 0.30 0.30"}, "peaks_in_eV_(and_Mb)": {"r²SCAN, whole hole": "535.4 (0.99), 539.0 (0.86), 545.6 (0.39)", "r²SCAN, half a hole": "535.4 (0.99), 539.0 (1.10), 545.3 (0.45)", "LAK, whole hole": "534.2 (0.99), 539.0 (0.83), 545.6 (0.37)"}, "edge_eV": {"r²SCAN, whole hole": 532.22, "r²SCAN, half a hole": 532.3, "LAK, whole hole": 532.16}, "mean_energy_eV": {"r²SCAN, whole hole": 538.47, "r²SCAN, half a hole": 538.86, "LAK, whole hole": 538.39}}, {"O": "atom 139", "neighbours_(and_how_many_O_each_metal_has)": "Ga at 1.86 Å (4 O), Ga at 1.86 Å (5 O), Zn at 1.93 Å (4 O)", "initial-state_shift_in_r²SCAN_eV": -0.11, "cross-section_in_Mb_at_every_0.5_eV_from_528_eV": {"r²SCAN, whole hole": "0.00 0.00 0.00 0.00 0.00 0.00 0.01 0.03 0.08 0.17 0.32 0.49 0.65 0.86 1.11 1.19 1.12 0.98 0.96 0.96 0.95 0.84 0.64 0.51 0.46 0.46 0.47 0.49 0.51 0.53 0.47 0.37 0.32 0.31 0.35 0.39 0.40 0.39 0.38 0.38 0.39"}, "peaks_in_eV_(and_Mb)": {"r²SCAN, whole hole": "535.5 (1.19), 542.4 (0.53)", "r²SCAN, half a hole": "536.1 (1.16), 537.9 (1.33), 542.3 (0.70)", "LAK, whole hole": "535.4 (1.16), 542.4 (0.53)"}, "edge_eV": {"r²SCAN, whole hole": 532.77, "r²SCAN, half a hole": 532.67, "LAK, whole hole": 532.66}, "mean_energy_eV": {"r²SCAN, whole hole": 538.96, "r²SCAN, half a hole": 539.38, "LAK, whole hole": 538.91}}, {"O": "atom 94", "neighbours_(and_how_many_O_each_metal_has)": "Zn at 1.96 Å (4 O), In at 2.10 Å (6 O), Zn at 2.14 Å (4 O), In at 2.20 Å (5 O)", "initial-state_shift_in_r²SCAN_eV": -0.46, "cross-section_in_Mb_at_every_0.5_eV_from_528_eV": {"r²SCAN, whole hole": "0.00 0.00 0.00 0.00 0.00 0.02 0.06 0.15 0.30 0.57 0.86 0.92 0.82 0.73 0.68 0.73 0.81 0.87 0.95 0.97 0.87 0.75 0.63 0.58 0.57 0.57 0.53 0.47 0.39 0.33 0.29 0.27 0.29 0.32 0.31 0.27 0.27 0.31 0.33 0.35 0.38"}, "peaks_in_eV_(and_Mb)": {"r²SCAN, whole hole": "533.3 (0.93), 537.3 (0.98), 544.6 (0.33)", "r²SCAN, half a hole": "533.5 (0.90), 537.8 (1.14), 544.2 (0.40)", "LAK, whole hole": "533.3 (0.91), 537.3 (0.93), 544.5 (0.32)"}, "edge_eV": {"r²SCAN, whole hole": 531.86, "r²SCAN, half a hole": 531.77, "LAK, whole hole": 531.82}, "mean_energy_eV": {"r²SCAN, whole hole": 538.32, "r²SCAN, half a hole": 538.59, "LAK, whole hole": 538.29}}, {"O": "atom 131", "neighbours_(and_how_many_O_each_metal_has)": "Zn at 1.96 Å (5 O), Zn at 1.99 Å (4 O), Zn at 2.00 Å (4 O), In at 2.21 Å (6 O)", "initial-state_shift_in_r²SCAN_eV": -0.25, "cross-section_in_Mb_at_every_0.5_eV_from_528_eV": {"r²SCAN, whole hole": "0.00 0.00 0.00 0.00 0.00 0.01 0.06 0.17 0.33 0.47 0.67 0.92 1.00 0.90 0.75 0.68 0.69 0.72 0.75 0.76 0.68 0.62 0.71 0.80 0.73 0.66 0.60 0.50 0.45 0.47 0.47 0.43 0.37 0.35 0.36 0.34 0.32 0.32 0.31 0.30 0.31"}, "peaks_in_eV_(and_Mb)": {"r²SCAN, whole hole": "533.9 (1.01), 537.4 (0.76), 539.5 (0.80)", "r²SCAN, half a hole": "534.1 (1.01), 537.1 (0.90), 539.4 (0.93)", "LAK, whole hole": "533.9 (0.97), 537.3 (0.76), 539.4 (0.77), 542.7 (0.46)"}, "edge_eV": {"r²SCAN, whole hole": 531.75, "r²SCAN, half a hole": 531.61, "LAK, whole hole": 531.62}, "mean_energy_eV": {"r²SCAN, whole hole": 538.6, "r²SCAN, half a hole": 538.88, "LAK, whole hole": 538.55}}, {"O": "atom 143", "neighbours_(and_how_many_O_each_metal_has)": "In at 2.06 Å (5 O), Zn at 2.07 Å (5 O), In at 2.19 Å (6 O), In at 2.55 Å (6 O)", "initial-state_shift_in_r²SCAN_eV": -0.42, "cross-section_in_Mb_at_every_0.5_eV_from_528_eV": {"r²SCAN, whole hole": "0.00 0.00 0.00 0.00 0.02 0.06 0.14 0.27 0.49 0.74 0.88 0.89 0.93 0.97 0.86 0.66 0.63 0.77 0.80 0.72 0.65 0.54 0.48 0.45 0.41 0.40 0.38 0.35 0.36 0.37 0.38 0.36 0.34 0.38 0.38 0.35 0.34 0.37 0.39 0.40 0.40"}, "peaks_in_eV_(and_Mb)": {"r²SCAN, whole hole": "534.4 (0.97), 536.8 (0.81), 543.0 (0.38), 544.7 (0.39)", "r²SCAN, half a hole": "534.1 (1.11), 536.6 (0.99), 542.6 (0.47), 544.2 (0.46)", "LAK, whole hole": "534.2 (1.01), 536.7 (0.77), 543.0 (0.38), 544.8 (0.38)"}, "edge_eV": {"r²SCAN, whole hole": 531.44, "r²SCAN, half a hole": 531.3, "LAK, whole hole": 531.41}, "mean_energy_eV": {"r²SCAN, whole hole": 538.23, "r²SCAN, half a hole": 538.32, "LAK, whole hole": 538.21}}, {"O": "atom 97", "neighbours_(and_how_many_O_each_metal_has)": "Ga at 1.83 Å (4 O), Zn at 1.97 Å (5 O), In at 2.15 Å (5 O)", "initial-state_shift_in_r²SCAN_eV": -0.29, "cross-section_in_Mb_at_every_0.5_eV_from_528_eV": {"r²SCAN, whole hole": "0.00 0.00 0.00 0.00 0.00 0.01 0.04 0.12 0.25 0.39 0.54 0.71 0.79 0.81 1.04 1.11 0.96 0.90 0.90 0.88 0.83 0.76 0.71 0.61 0.50 0.42 0.38 0.37 0.38 0.39 0.40 0.39 0.37 0.38 0.38 0.35 0.32 0.31 0.30 0.30 0.32"}, "peaks_in_eV_(and_Mb)": {"r²SCAN, whole hole": "535.3 (1.13), 543.0 (0.40)", "r²SCAN, half a hole": "535.3 (1.11), 537.7 (1.12)", "LAK, whole hole": "535.3 (1.11), 543.1 (0.40)"}, "edge_eV": {"r²SCAN, whole hole": 532.02, "r²SCAN, half a hole": 531.95, "LAK, whole hole": 532.01}, "mean_energy_eV": {"r²SCAN, whole hole": 538.5, "r²SCAN, half a hole": 538.86, "LAK, whole hole": 538.47}}, {"O": "atom 80", "neighbours_(and_how_many_O_each_metal_has)": "Ga at 1.83 Å (4 O), Zn at 2.11 Å (5 O), In at 2.24 Å (6 O), In at 2.33 Å (6 O)", "initial-state_shift_in_r²SCAN_eV": -0.06, "cross-section_in_Mb_at_every_0.5_eV_from_528_eV": {"r²SCAN, whole hole": "0.00 0.00 0.00 0.00 0.00 0.01 0.02 0.06 0.14 0.29 0.47 0.75 1.06 1.23 1.16 0.98 0.84 0.75 0.84 0.96 0.88 0.77 0.70 0.65 0.61 0.59 0.55 0.47 0.36 0.30 0.25 0.23 0.23 0.24 0.28 0.31 0.27 0.23 0.23 0.24 0.24"}, "peaks_in_eV_(and_Mb)": {"r²SCAN, whole hole": "534.6 (1.24), 537.5 (0.96), 545.4 (0.31)", "r²SCAN, half a hole": "534.9 (1.18), 537.5 (1.15), 545.1 (0.36)", "LAK, whole hole": "534.6 (1.22), 537.5 (0.91), 545.4 (0.30)"}, "edge_eV": {"r²SCAN, whole hole": 532.39, "r²SCAN, half a hole": 532.44, "LAK, whole hole": 532.37}, "mean_energy_eV": {"r²SCAN, whole hole": 538.17, "r²SCAN, half a hole": 538.53, "LAK, whole hole": 538.15}}], "mean_spectrum_of_those_atoms": {"cross-section_in_Mb_at_every_0.5_eV_from_528_eV": {"r²SCAN, whole hole": "0.00 0.00 0.00 0.00 0.00 0.01 0.05 0.12 0.24 0.42 0.62 0.79 0.89 0.92 0.93 0.90 0.85 0.82 0.83 0.83 0.81 0.77 0.72 0.64 0.56 0.51 0.48 0.44 0.40 0.38 0.36 0.33 0.31 0.33 0.34 0.34 0.33 0.32 0.32 0.33 0.33", "r²SCAN, half a hole": "0.00 0.00 0.00 0.00 0.01 0.04 0.08 0.16 0.26 0.40 0.56 0.71 0.82 0.87 0.91 0.93 0.93 0.94 0.98 1.01 1.00 0.98 0.95 0.86 0.77 0.72 0.66 0.58 0.52 0.48 0.44 0.41 0.40 0.41 0.41 0.39 0.37 0.37 0.37 0.37 0.38", "LAK, whole hole": "0.00 0.00 0.00 0.00 0.00 0.02 0.05 0.13 0.25 0.43 0.62 0.79 0.89 0.91 0.91 0.88 0.82 0.79 0.80 0.80 0.77 0.73 0.69 0.62 0.53 0.49 0.47 0.43 0.39 0.37 0.35 0.32 0.31 0.32 0.33 0.33 0.32 0.31 0.31 0.32 0.33"}, "peaks_in_eV_(and_Mb)": {"r²SCAN, whole hole": "534.9 (0.93)", "r²SCAN, half a hole": "537.6 (1.02)", "LAK, whole hole": "534.4 (0.91)"}, "edge_eV": {"r²SCAN, whole hole": 532.03, "r²SCAN, half a hole": 531.94, "LAK, whole hole": 531.99}, "mean_energy_eV": {"r²SCAN, whole hole": 538.48, "r²SCAN, half a hole": 538.79, "LAK, whole hole": 538.44}}, "run_times": ["r²SCAN ground state, with core levels and field gradients, in VASP (168 atoms): 799 s on 16 vCPUs (AMD EPYC).", "r²SCAN single point with a core hole, and its absorption at that density, in VASP, 8 runs (168 atoms): 1,479 to 3,223 s each on 16 vCPUs (AMD EPYC, Intel Xeon).", "r²SCAN single point with half a core hole, and its absorption at that density, in VASP, 8 runs (168 atoms): 1,499 to 3,700 s each on 16 vCPUs (AMD EPYC, Intel Xeon).", "LAK single point with a core hole, and its absorption at that density, in VASP, 8 runs (168 atoms): 2,240 to 3,495 s each on 16 vCPUs (AMD EPYC, Intel Xeon).", "LAK ground state, with core levels and field gradients, in VASP (168 atoms): 1,612 s on 16 vCPUs (AMD EPYC)."]}